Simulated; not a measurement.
{"formula": "AuSbSe", "space_group": "Pca2_1", "property": "orbital make-up of the electronic states", "method": {"name": "r²SCAN+rVV10, with Löwdin's projections of the states", "program": "our DFT code", "known_error": "In our tests on 61 crystals, our DFT code and VASP agreed within 0.05 eV on a centre and 1 point on a share nine times in ten, but another choice of orbitals often changes a share by 10 to 60% of itself, and typically moves a centre by 0.1 eV, or by 0.3 for an early metal's d and 0.7 for a metal's p."}, "notes": ["Our DFT code projects the states on free atoms' orbitals, made orthogonal by Löwdin's method, and our own script averages over energy, so counts and shares are approximate.", "A shell's centre is the mean energy of the middle 80% of its filled states, over all its element's atoms, and its marks are the means around their 10% and 90% points. Its count includes its share of the bonds, so a formally empty shell has one too.", "Energies are from the valence-band top, and states are counted down to −12 eV, or −17 for Sb 5s, Sb 5p and Se 4p. A shell may have gaps between its marks, so its centre is a mean and needn't be a level. Weight in a distant band can pull a mark far out, and the centre too.", "The shares of the highest filled and the lowest empty state are means over any states that are degenerate with them. Those within 0.3 eV can differ, since a flatter band nearby can outweigh that state.", "The rest of the states lies in shells that aren't named, such as most elements' outer s, or in no orbital, as between the atoms. Most metals' empty p shells aren't projected on, so their neighbours' counts and shares take in part of that weight.", "These states are calculated without spin–orbit coupling, which would split Au 5d, Sb 5p and Se 4p.", "The remaining notes are on the crystal's structure and ground state.", "Without spin–orbit coupling, a narrow gap in r²SCAN+rVV10 of a compound of Sb, Te, Hg or Tl can be too wide as well as too narrow."], "caution": "The crystal's structure or ground state is in some doubt; see the notes after the results.", "structure": {"cell": {"a": 8.351, "b": 6.231, "c": 6.003}, "sites": [["Au", "4a", 0.0037, 0.2469, 0], ["Sb", "4a", 0.1064, 0.3674, 0.4002], ["Se", "4a", 0.1006, 0.8681, 0.1133]], "relaxed_in": "r²SCAN+rVV10", "starting_structure": "a calculated one from the Alexandria database"}, "values": {"filled_shells": {"Au 5d": {"electrons_per_atom": 9.5, "centre_eV": -4.63, "lower_mark_eV": -6.0, "upper_mark_eV": -3.1}, "Sb 5s": {"electrons_per_atom": 1.8, "centre_eV": -8.98, "lower_mark_eV": -11.4, "upper_mark_eV": -3.0}, "Sb 5p": {"electrons_per_atom": 3.1, "centre_eV": -3.25, "lower_mark_eV": -7.2, "upper_mark_eV": -0.7}, "Se 4p": {"electrons_per_atom": 4.5, "centre_eV": -3.33, "lower_mark_eV": -6.5, "upper_mark_eV": -1.0}}, "shares_within_0.3_eV_of_the_valence_band_top_percent": {"Sb 5p": 50, "Se 4p": 25, "Au 5d": 11, "Sb 5s": 4, "the rest": 9}, "shares_within_0.3_eV_of_the_conduction_band_bottom_percent": {"Sb 5p": 41, "Se 4p": 25, "Au 5d": 16, "Sb 5s": 6, "the rest": 11}, "shares_of_the_highest_filled_state_percent": {"Sb 5p": 46, "Se 4p": 29, "Au 5d": 12, "Sb 5s": 4, "the rest": 9}, "shares_of_the_lowest_empty_state_percent": {"Sb 5p": 37, "Se 4p": 26, "Au 5d": 18, "Sb 5s": 7, "the rest": 12}}, "ground_state": {"method": "r²SCAN+rVV10", "program": "our DFT code", "energy_above_hull_meV_per_atom": 31, "magnetic_order": "none"}, "notes_on_the_results": {"notes": ["The remaining notes are on the crystal's structure and ground state.", "Another structure of this formula, one built by analogy with a form of AuSbTe, in space group C2/c, lies 30 meV per atom below the crystal."]}, "run_times": {"this_property": ["Our DFT code, r²SCAN+rVV10 single point with density of states (12 atoms, 100 k-points, 567-point k-mesh for the density of states): 53 s on 16 vCPUs (AMD EPYC)."]}}